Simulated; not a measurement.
{"material": "monolayer MoSSe (Se side down) on Ru(10-10)", "family": "contacts to monolayer semiconductors", "design": {"channel": "Se-down-MoSSe", "contact": "Ru", "face": "(10-10)"}, "system": "monolayer MoSSe (Se side down) on Ru(10-10)", "channel": "MoSSe (Se side down)", "contact": "Ru", "contact_structure": "hcp", "contact_face": "(10-10)", "method": "One unstrained sheet on a slab of the contact, relaxed in r²SCAN+rVV10 by our DFT code, with 0.1 eV of Gaussian smearing, from a structure that the learned potential PET-MAD had chosen and relaxed. The free sheet's HSE06 band edges, with spin–orbit shifts from r²SCAN in VASP, are placed by the electrostatic potential at the sheet's innermost atoms. The values are the cells' weighted mean.", "check_against_measurements": {"summary": "Against published spectra of 18 monolayers on clean conductors (such as those of Bruix et al.), hole barriers were 0.20 eV off (root mean square, and 0.64 at worst), and the change from one channel to another 0.13 eV off, while three monolayer transistors' electron barriers (Xing et al. and Liu et al.) were 0.16 to 0.63 eV under the calculated ones. The change from one contact to another is much less sure: in those spectra it was 0.23 eV off, no better than predicting no change (0.20), and in devices, mostly of thicker flakes that were calculated as one sheet, it was 0.34 eV off against 0.42, a gain that rests on one laboratory's series, with only 5 of 14 large calculated changes measured at half their size or more. One more measured contact gave no result, as its relaxation didn't settle. A later comparison, with one spectrum each of MoSSe, WSSe, PtTe₂, phosphorene, arsenene and PbI₂ (such as that of Sakano et al.), was worse: their hole barriers were 0.38 eV off (0.73 for phosphorene), and a change of channel 0.41 eV, against 0.73 for predicting none. Beyond those, only the dichalcogenides of Mo and W, PtSe₂, InSe and GaSe were compared. The other properties, the metallic compounds and most of the other contacts weren't.", "properties": {"electron barrier": {"bar": "missed, with an error of 0.23 eV in a change of contact in spectra, against 0.20 for predicting no change, though it met the bar in devices and, over all the spectra, for a change of channel", "least_change_taken_as_resolved": "0.45 eV"}, "hole barrier": {"bar": "missed, with an error of 0.23 eV in a change of contact in spectra, against 0.20 for predicting no change, though it met the bar in devices and, over all the spectra, for a change of channel", "least_change_taken_as_resolved": "0.45 eV"}}, "failed": {"a barrier's change between two contacts, against spectra": "an error in a change of 0.23 eV, against a bar of 0.40 and 0.20 for predicting no change, though it beat that against devices"}}, "limits": "This is an ideal, clean and static contact to an undoped sheet, unlike a metal that is evaporated straight onto one. The free sheet's edges are moved rigidly, which leaves out the contact's screening of the gap and the mixing of their states. Barriers read from transistors can be far lower. Only pure Fe, Co and Ni have spin, and no charge density wave is looked for, though a contact's free top layer can relax into one. The sheet can shift one thin slab's work function by up to about 0.3 eV.", "notes": ["its edges are moved with the potential at its middle, so once carriers enter a band that lies on one side, the barriers can be off by about 0.3 eV"], "caution": "Some of these results are doubtful; see the notes after them.", "definitions": "The electron barrier is the sheet's conduction edge less the Fermi level, and the hole barrier the Fermi level less its valence edge. The spacing is between the two facing planes of atoms. The work of separation parts the two without letting either relax.", "free_sheet": {"structure": "Janus 2H", "lattice_A": [3.237, 3.237], "ionisation_energy_eV": 5.588, "electron_affinity_eV": 3.641}, "values": {"electron_barrier_eV": 0.933, "hole_barrier_eV": 1.014, "work_function_of_slab_underside_eV": 4.846, "vacuum_level_change_on_adding_sheet_eV": 0.404, "rigid_work_of_separation_J_per_m2": 1.46, "spacing_between_outer_planes_A": 2.29}, "cells": [{"contact_thickness": "8 planes", "contact_strains": [0.0259, -0.0359], "area_A2": 90.72, "weight": 0.5, "values": {"electron_barrier_eV": 0.93, "hole_barrier_eV": 1.017, "work_function_of_slab_underside_eV": 4.836, "vacuum_level_change_on_adding_sheet_eV": 0.412, "rigid_work_of_separation_J_per_m2": 1.464, "spacing_between_outer_planes_A": 2.301}, "largest_force_eV_per_A": 0.018, "structure_from_learned_potential": {"cell_A": [[-1.618, 8.409, 0.0], [-9.71, -5.606, 0.0], [0.0, 0.0, 27.314]], "symbols": ["Mo", "S", "Se", "Mo", "S", "Se", "Mo", "S", "Se", "Mo", "S", "Se", "Mo", "S", "Se", "Mo", "S", "Se", "Mo", "S", "Se", "Mo", "S", "Se", "Mo", "S", "Se", "Mo", "S", "Se", "Ru", "Ru", "Ru", "Ru", "Ru", "Ru", "Ru", "Ru", "Ru", "Ru", "Ru", "Ru", "Ru", "Ru", "Ru", "Ru", "Ru", "Ru", "Ru", "Ru", "Ru", "Ru", "Ru", "Ru", "Ru", "Ru", "Ru", "Ru", "Ru", "Ru", "Ru", "Ru", "Ru", "Ru", "Ru", "Ru", "Ru", "Ru", "Ru", "Ru", "Ru", "Ru", "Ru", "Ru", "Ru", "Ru", "Ru", "Ru", "Ru", "Ru", "Ru", "Ru", "Ru", "Ru", "Ru", "Ru", "Ru", "Ru", "Ru", "Ru", "Ru", "Ru", "Ru", "Ru"], "positions_A": [[-9.579, 4.619, 18.72], [-9.546, 6.468, 20.289], [-9.562, 6.529, 17.055], [-11.166, 7.427, 18.783], [-11.169, 9.291, 20.314], [-11.18, 9.266, 17.084], [-6.339, 4.622, 18.67], [-6.314, 6.451, 20.248], [-6.351, 6.534, 16.995], [-7.936, 7.426, 18.754], [-7.915, 9.303, 20.262], [-7.95, 9.265, 17.025], [-9.565, 10.203, 18.745], [-9.557, 12.105, 20.227], [-9.609, 12.045, 17.0], [-4.702, 7.397, 18.721], [-4.71, 9.28, 20.234], [-4.669, 9.242, 16.998], [-6.316, 10.199, 18.677], [-6.354, 12.076, 20.195], [-6.323, 12.057, 16.92], [-1.468, 7.393, 18.762], [-1.478, 9.291, 20.262], [-1.474, 9.239, 17.039], [-3.086, 10.209, 18.709], [-3.112, 12.072, 20.262], [-3.044, 12.11, 17.03], [-4.711, 13.015, 18.718], [-4.72, 14.86, 20.274], [-4.685, 14.881, 17.044], [-0.831, 4.181, 14.639], [0.002, 0.067, 14.656], [-3.456, 3.844, 14.613], [-2.637, -0.291, 14.679], [-6.058, 3.502, 14.61], [-5.241, -0.748, 14.696], [-8.678, 3.174, 14.625], [-7.887, -1.111, 14.667], [-8.795, -3.327, 13.872], [-9.607, 0.872, 13.93], [-1.724, 1.932, 13.87], [-2.521, 6.151, 13.92], [-4.364, 1.556, 13.88], [-5.138, 5.802, 13.889], [-6.983, 1.201, 13.918], [-6.157, -2.979, 13.875], [-9.204, -1.226, 12.39], [-10.013, 2.978, 12.39], [-2.124, 4.029, 12.39], [-1.315, -0.175, 12.39], [-4.754, 3.679, 12.39], [-3.945, -0.526, 12.39], [-7.384, 3.329, 12.39], [-6.574, -0.876, 12.39], [-7.485, -3.153, 11.6], [-8.294, 1.051, 11.6], [-10.115, -3.504, 11.6], [-10.924, 0.701, 11.6], [-3.034, 1.752, 11.6], [-3.844, 5.956, 11.6], [-5.664, 1.402, 11.6], [-4.855, -2.803, 11.6], [-7.889, -1.051, 9.999], [-8.698, 3.153, 9.999], [-10.519, -1.402, 9.999], [-11.328, 2.803, 9.999], [-3.439, 3.854, 9.999], [-2.63, -0.35, 9.999], [-6.069, 3.504, 9.999], [-5.26, -0.701, 9.999], [-6.17, -2.978, 9.211], [-6.979, 1.226, 9.211], [-8.8, -3.329, 9.211], [-9.609, 0.876, 9.211], [-1.72, 1.927, 9.211], [-2.529, 6.132, 9.211], [-4.349, 1.577, 9.211], [-5.158, 5.781, 9.211], [-6.574, -0.876, 7.691], [-7.384, 3.329, 7.691], [-9.204, -1.226, 7.691], [-10.013, 2.978, 7.691], [-2.124, 4.029, 7.691], [-1.315, -0.175, 7.691], [-4.754, 3.679, 7.691], [-3.945, -0.526, 7.691], [-4.855, -2.803, 7.0], [-5.664, 1.402, 7.0], [-7.485, -3.153, 7.0], [-8.294, 1.051, 7.0], [-10.115, -3.504, 7.0], [-10.924, 0.701, 7.0], [-3.034, 1.752, 7.0], [-3.844, 5.956, 7.0]]}, "structure_after_dft": {"cell_A": [[-1.618, 8.409, 0.0], [-9.71, -5.606, 0.0], [0.0, 0.0, 27.314]], "symbols": ["Mo", "S", "Se", "Mo", "S", "Se", "Mo", "S", "Se", "Mo", "S", "Se", "Mo", "S", "Se", "Mo", "S", "Se", "Mo", "S", "Se", "Mo", "S", "Se", "Mo", "S", "Se", "Mo", "S", "Se", "Ru", "Ru", "Ru", "Ru", "Ru", "Ru", "Ru", "Ru", "Ru", "Ru", "Ru", "Ru", "Ru", "Ru", "Ru", "Ru", "Ru", "Ru", "Ru", "Ru", "Ru", "Ru", "Ru", "Ru", "Ru", "Ru", "Ru", "Ru", "Ru", "Ru", "Ru", "Ru", "Ru", "Ru", "Ru", "Ru", "Ru", "Ru", "Ru", "Ru", "Ru", "Ru", "Ru", "Ru", "Ru", "Ru", "Ru", "Ru", "Ru", "Ru", "Ru", "Ru", "Ru", "Ru", "Ru", "Ru", "Ru", "Ru", "Ru", "Ru", "Ru", "Ru", "Ru", "Ru"], "positions_A": [[-9.568, 4.58, 18.686], [-9.55, 6.44, 20.237], [-9.565, 6.51, 17.033], [-11.169, 7.41, 18.744], [-11.163, 9.273, 20.248], [-11.174, 9.232, 16.988], [-6.341, 4.586, 18.617], [-6.313, 6.409, 20.198], [-6.344, 6.503, 16.972], [-7.933, 7.4, 18.724], [-7.918, 9.274, 20.207], [-7.936, 9.208, 16.916], [-9.554, 10.16, 18.681], [-9.544, 12.054, 20.169], [-9.617, 12.013, 16.958], [-4.69, 7.355, 18.69], [-4.714, 9.246, 20.179], [-4.659, 9.209, 16.977], [-6.329, 10.157, 18.629], [-6.344, 12.046, 20.123], [-6.323, 12.019, 16.88], [-1.469, 7.351, 18.707], [-1.472, 9.243, 20.209], [-1.466, 9.205, 17.013], [-3.078, 10.178, 18.678], [-3.118, 12.053, 20.2], [-3.031, 12.082, 16.993], [-4.708, 13.006, 18.652], [-4.709, 14.825, 20.218], [-4.683, 14.866, 16.938], [-0.846, 4.155, 14.648], [0.013, 0.095, 14.663], [-3.474, 3.846, 14.609], [-2.63, -0.273, 14.726], [-6.049, 3.503, 14.613], [-5.241, -0.751, 14.752], [-8.674, 3.202, 14.627], [-7.896, -1.134, 14.687], [-8.803, -3.32, 13.887], [-9.607, 0.873, 14.022], [-1.734, 1.917, 13.891], [-2.519, 6.157, 13.99], [-4.363, 1.539, 13.905], [-5.146, 5.819, 13.918], [-6.99, 1.206, 13.96], [-6.156, -2.959, 13.897], [-9.204, -1.226, 12.405], [-10.013, 2.978, 12.405], [-2.124, 4.029, 12.405], [-1.315, -0.175, 12.405], [-4.754, 3.679, 12.405], [-3.945, -0.526, 12.405], [-7.384, 3.329, 12.405], [-6.574, -0.876, 12.405], [-7.485, -3.153, 11.638], [-8.294, 1.051, 11.638], [-10.115, -3.504, 11.638], [-10.924, 0.701, 11.638], [-3.034, 1.752, 11.638], [-3.844, 5.956, 11.638], [-5.664, 1.402, 11.638], [-4.855, -2.803, 11.638], [-7.889, -1.051, 10.025], [-8.698, 3.153, 10.025], [-10.519, -1.402, 10.025], [-11.328, 2.803, 10.025], [-3.439, 3.854, 10.025], [-2.63, -0.35, 10.025], [-6.069, 3.504, 10.025], [-5.26, -0.701, 10.025], [-6.17, -2.978, 9.233], [-6.979, 1.226, 9.233], [-8.8, -3.329, 9.233], [-9.609, 0.876, 9.233], [-1.72, 1.927, 9.233], [-2.529, 6.132, 9.233], [-4.349, 1.577, 9.233], [-5.158, 5.781, 9.233], [-6.574, -0.876, 7.712], [-7.384, 3.329, 7.712], [-9.204, -1.226, 7.712], [-10.013, 2.978, 7.712], [-2.124, 4.029, 7.712], [-1.315, -0.175, 7.712], [-4.754, 3.679, 7.712], [-3.945, -0.526, 7.712], [-4.855, -2.803, 7.012], [-5.664, 1.402, 7.012], [-7.485, -3.153, 7.012], [-8.294, 1.051, 7.012], [-10.115, -3.504, 7.012], [-10.924, 0.701, 7.012], [-3.034, 1.752, 7.012], [-3.844, 5.956, 7.012]]}}, {"contact_thickness": "10 planes", "contact_strains": [0.0259, -0.0359], "area_A2": 90.72, "weight": 0.5, "values": {"electron_barrier_eV": 0.937, "hole_barrier_eV": 1.011, "work_function_of_slab_underside_eV": 4.856, "vacuum_level_change_on_adding_sheet_eV": 0.396, "rigid_work_of_separation_J_per_m2": 1.456, "spacing_between_outer_planes_A": 2.279}, "largest_force_eV_per_A": 0.02, "structure_from_learned_potential": {"cell_A": [[-1.618, 8.409, 0.0], [-9.71, -5.606, 0.0], [0.0, 0.0, 29.671]], "symbols": ["Mo", "S", "Se", "Mo", "S", "Se", "Mo", "S", "Se", "Mo", "S", "Se", "Mo", "S", "Se", "Mo", "S", "Se", "Mo", "S", "Se", "Mo", "S", "Se", "Mo", "S", "Se", "Mo", "S", "Se", "Ru", "Ru", "Ru", "Ru", "Ru", "Ru", "Ru", "Ru", "Ru", "Ru", "Ru", "Ru", "Ru", "Ru", "Ru", "Ru", "Ru", "Ru", "Ru", "Ru", "Ru", "Ru", "Ru", "Ru", "Ru", "Ru", "Ru", "Ru", "Ru", "Ru", "Ru", "Ru", "Ru", "Ru", "Ru", "Ru", "Ru", "Ru", "Ru", "Ru", "Ru", "Ru", "Ru", "Ru", "Ru", "Ru", "Ru", "Ru", "Ru", "Ru", "Ru", "Ru", "Ru", "Ru", "Ru", "Ru", "Ru", "Ru", "Ru", "Ru", "Ru", "Ru", "Ru", "Ru", "Ru", "Ru", "Ru", "Ru", "Ru", "Ru", "Ru", "Ru", "Ru", "Ru", "Ru", "Ru", "Ru", "Ru", "Ru", "Ru"], "positions_A": [[-9.579, 4.62, 21.077], [-9.547, 6.469, 22.646], [-9.562, 6.53, 19.412], [-11.166, 7.427, 21.14], [-11.17, 9.292, 22.671], [-11.179, 9.268, 19.442], [-6.339, 4.622, 21.029], [-6.314, 6.452, 22.606], [-6.351, 6.534, 19.353], [-7.936, 7.427, 21.112], [-7.915, 9.303, 22.62], [-7.95, 9.266, 19.385], [-9.565, 10.204, 21.102], [-9.557, 12.106, 22.584], [-9.608, 12.046, 19.357], [-4.702, 7.398, 21.079], [-4.71, 9.281, 22.592], [-4.669, 9.243, 19.356], [-6.316, 10.2, 21.035], [-6.354, 12.077, 22.554], [-6.323, 12.058, 19.28], [-1.468, 7.394, 21.12], [-1.478, 9.292, 22.619], [-1.473, 9.241, 19.396], [-3.086, 10.21, 21.066], [-3.112, 12.073, 22.619], [-3.044, 12.111, 19.388], [-4.711, 13.016, 21.076], [-4.72, 14.862, 22.631], [-4.685, 14.882, 19.403], [-0.832, 4.181, 16.995], [0.002, 0.066, 17.01], [-3.456, 3.843, 16.969], [-2.637, -0.292, 17.034], [-6.058, 3.503, 16.966], [-5.241, -0.748, 17.05], [-8.677, 3.173, 16.981], [-7.887, -1.11, 17.022], [-8.795, -3.327, 16.225], [-9.607, 0.872, 16.283], [-1.724, 1.932, 16.222], [-2.521, 6.15, 16.273], [-4.364, 1.557, 16.233], [-5.138, 5.801, 16.242], [-6.983, 1.202, 16.271], [-6.157, -2.979, 16.228], [-9.204, -1.226, 14.747], [-10.013, 2.978, 14.747], [-2.124, 4.029, 14.747], [-1.315, -0.175, 14.747], [-4.754, 3.679, 14.747], [-3.945, -0.526, 14.747], [-7.384, 3.329, 14.747], [-6.574, -0.876, 14.747], [-7.485, -3.153, 13.949], [-8.294, 1.051, 13.949], [-10.115, -3.504, 13.949], [-10.924, 0.701, 13.949], [-3.034, 1.752, 13.949], [-3.844, 5.956, 13.949], [-5.664, 1.402, 13.949], [-4.855, -2.803, 13.949], [-7.889, -1.051, 12.368], [-8.698, 3.153, 12.368], [-10.519, -1.402, 12.368], [-11.328, 2.803, 12.368], [-3.439, 3.854, 12.368], [-2.63, -0.35, 12.368], [-6.069, 3.504, 12.368], [-5.26, -0.701, 12.368], [-6.17, -2.978, 11.584], [-6.979, 1.226, 11.584], [-8.8, -3.329, 11.584], [-9.609, 0.876, 11.584], [-1.72, 1.927, 11.584], [-2.529, 6.132, 11.584], [-4.349, 1.577, 11.584], [-5.158, 5.781, 11.584], [-6.574, -0.876, 10.006], [-7.384, 3.329, 10.006], [-9.204, -1.226, 10.006], [-10.013, 2.978, 10.006], [-2.124, 4.029, 10.006], [-1.315, -0.175, 10.006], [-4.754, 3.679, 10.006], [-3.945, -0.526, 10.006], [-4.855, -2.803, 9.21], [-5.664, 1.402, 9.21], [-7.485, -3.153, 9.21], [-8.294, 1.051, 9.21], [-10.115, -3.504, 9.21], [-10.924, 0.701, 9.21], [-3.034, 1.752, 9.21], [-3.844, 5.956, 9.21], [-5.26, -0.701, 7.689], [-6.069, 3.504, 7.689], [-7.889, -1.051, 7.689], [-8.698, 3.153, 7.689], [-10.519, -1.402, 7.689], [-11.328, 2.803, 7.689], [-3.439, 3.854, 7.689], [-2.63, -0.35, 7.689], [-5.158, 5.781, 7.0], [-4.349, 1.577, 7.0], [-6.17, -2.978, 7.0], [-6.979, 1.226, 7.0], [-8.8, -3.329, 7.0], [-9.609, 0.876, 7.0], [-1.72, 1.927, 7.0], [-2.529, 6.132, 7.0]]}, "structure_after_dft": {"cell_A": [[-1.618, 8.409, 0.0], [-9.71, -5.606, 0.0], [0.0, 0.0, 29.671]], "symbols": ["Mo", "S", "Se", "Mo", "S", "Se", "Mo", "S", "Se", "Mo", "S", "Se", "Mo", "S", "Se", "Mo", "S", "Se", "Mo", "S", "Se", "Mo", "S", "Se", "Mo", "S", "Se", "Mo", "S", "Se", "Ru", "Ru", "Ru", "Ru", "Ru", "Ru", "Ru", "Ru", "Ru", "Ru", "Ru", "Ru", "Ru", "Ru", "Ru", "Ru", "Ru", "Ru", "Ru", "Ru", "Ru", "Ru", "Ru", "Ru", "Ru", "Ru", "Ru", "Ru", "Ru", "Ru", "Ru", "Ru", "Ru", "Ru", "Ru", "Ru", "Ru", "Ru", "Ru", "Ru", "Ru", "Ru", "Ru", "Ru", "Ru", "Ru", "Ru", "Ru", "Ru", "Ru", "Ru", "Ru", "Ru", "Ru", "Ru", "Ru", "Ru", "Ru", "Ru", "Ru", "Ru", "Ru", "Ru", "Ru", "Ru", "Ru", "Ru", "Ru", "Ru", "Ru", "Ru", "Ru", "Ru", "Ru", "Ru", "Ru", "Ru", "Ru", "Ru", "Ru"], "positions_A": [[-9.559, 4.585, 21.035], [-9.541, 6.444, 22.583], [-9.56, 6.506, 19.377], [-11.162, 7.411, 21.088], [-11.156, 9.277, 22.59], [-11.164, 9.232, 19.328], [-6.331, 4.588, 20.961], [-6.301, 6.415, 22.539], [-6.334, 6.501, 19.312], [-7.923, 7.396, 21.064], [-7.91, 9.272, 22.546], [-7.922, 9.205, 19.255], [-9.546, 10.158, 21.021], [-9.534, 12.053, 22.51], [-9.606, 12.016, 19.3], [-4.684, 7.369, 21.028], [-4.706, 9.252, 22.526], [-4.652, 9.228, 19.317], [-6.319, 10.16, 20.976], [-6.334, 12.049, 22.468], [-6.316, 12.022, 19.225], [-1.459, 7.358, 21.047], [-1.464, 9.246, 22.555], [-1.456, 9.219, 19.358], [-3.071, 10.184, 21.026], [-3.113, 12.061, 22.544], [-3.026, 12.085, 19.336], [-4.704, 13.012, 20.994], [-4.702, 14.836, 22.556], [-4.675, 14.88, 19.278], [-0.852, 4.178, 17.007], [0.02, 0.076, 17.023], [-3.472, 3.846, 16.976], [-2.613, -0.314, 17.097], [-6.051, 3.504, 16.983], [-5.26, -0.72, 17.121], [-8.671, 3.19, 16.984], [-7.904, -1.118, 17.044], [-8.804, -3.322, 16.235], [-9.604, 0.874, 16.346], [-1.726, 1.914, 16.242], [-2.522, 6.157, 16.314], [-4.35, 1.541, 16.25], [-5.158, 5.817, 16.259], [-6.981, 1.205, 16.29], [-6.161, -2.957, 16.245], [-9.204, -1.226, 14.753], [-10.013, 2.978, 14.753], [-2.124, 4.029, 14.753], [-1.315, -0.175, 14.753], [-4.754, 3.679, 14.753], [-3.945, -0.526, 14.753], [-7.384, 3.329, 14.753], [-6.574, -0.876, 14.753], [-7.485, -3.153, 13.974], [-8.294, 1.051, 13.974], [-10.115, -3.504, 13.974], [-10.924, 0.701, 13.974], [-3.034, 1.752, 13.974], [-3.844, 5.956, 13.974], [-5.664, 1.402, 13.974], [-4.855, -2.803, 13.974], [-7.889, -1.051, 12.399], [-8.698, 3.153, 12.399], [-10.519, -1.402, 12.399], [-11.328, 2.803, 12.399], [-3.439, 3.854, 12.399], [-2.63, -0.35, 12.399], [-6.069, 3.504, 12.399], [-5.26, -0.701, 12.399], [-6.17, -2.978, 11.609], [-6.979, 1.226, 11.609], [-8.8, -3.329, 11.609], [-9.609, 0.876, 11.609], [-1.72, 1.927, 11.609], [-2.529, 6.132, 11.609], [-4.349, 1.577, 11.609], [-5.158, 5.781, 11.609], [-6.574, -0.876, 10.048], [-7.384, 3.329, 10.048], [-9.204, -1.226, 10.048], [-10.013, 2.978, 10.048], [-2.124, 4.029, 10.048], [-1.315, -0.175, 10.048], [-4.754, 3.679, 10.048], [-3.945, -0.526, 10.048], [-4.855, -2.803, 9.251], [-5.664, 1.402, 9.251], [-7.485, -3.153, 9.251], [-8.294, 1.051, 9.251], [-10.115, -3.504, 9.251], [-10.924, 0.701, 9.251], [-3.034, 1.752, 9.251], [-3.844, 5.956, 9.251], [-5.26, -0.701, 7.724], [-6.069, 3.504, 7.724], [-7.889, -1.051, 7.724], [-8.698, 3.153, 7.724], [-10.519, -1.402, 7.724], [-11.328, 2.803, 7.724], [-3.439, 3.854, 7.724], [-2.63, -0.35, 7.724], [-5.158, 5.781, 7.01], [-4.349, 1.577, 7.01], [-6.17, -2.978, 7.01], [-6.979, 1.226, 7.01], [-8.8, -3.329, 7.01], [-9.609, 0.876, 7.01], [-1.72, 1.927, 7.01], [-2.529, 6.132, 7.01]]}}], "notes_on_the_results": {"notes": ["the sheet is polar, so its ionisation energy and affinity are those of the side that faces the contact; on the free sheet's far side the vacuum level differs from that side's by +0.74 eV, in r²SCAN", "the sheet is chemically bound, by over 1 J/m², so mixed states may lie in its gap, and the barriers only say where the free sheet's edges would lie"]}, "run_times": ["starting structure from the learned potential PET-MAD, 2 runs (94 to 110 atoms): 52 to 69 s each on 16 vCPUs (AMD EPYC).", "r²SCAN+rVV10 relaxation in our DFT code (94 atoms): 506 s on 16 vCPUs (AMD EPYC).", "r²SCAN+rVV10 single point in our DFT code, 2 runs (94 to 110 atoms): 131 to 230 s each on 60 vCPUs (AMD EPYC).", "r²SCAN+rVV10 single points on the whole and its two parts in our DFT code (94 atoms): 229 s on 16 vCPUs (AMD EPYC).", "r²SCAN+rVV10 relaxation in our DFT code (110 atoms): 633 s on 60 vCPUs (AMD EPYC).", "r²SCAN+rVV10 single points on the whole and its two parts in our DFT code (110 atoms): 103 s on 60 vCPUs (AMD EPYC)."]}